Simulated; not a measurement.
{"formula": "RbNa2TiF6", "space_group": "Pnnm", "property": "electric field gradients and quadrupole couplings", "method": {"name": "r²SCAN+U (U = 1.4 eV on Ti)", "program": "dft", "known_error": "In our tests on 74 crystals, none a known magnet or with a U, 83 quadrupole couplings lay typically 10% from the measured ones, but small ones can be far off, and in four salts with nearly degenerate d orbitals Fe's Mössbauer splittings were mostly 1.6 to 3 times too large."}, "notes": ["The gradients are for atoms at rest. Vzz is the tensor's principal value of largest size. A coupling is the size of eQVzz/h, for the isotope's tabulated quadrupole moment Q (Stone, IAEA, INDC(NDS)-0833, 2021). A site's number counts its element's sites in the structure's order.", "The gradients are those of the magnetic state, whose order, uneven filling of the orbitals or slight distortion can give a site a gradient or an asymmetry that the structure's symmetry forbids. Where it makes a site's atoms differ, the largest is given. An NQR line leaves out the hyperfine field of that order, which would split it.", "The remaining notes are on the crystal's structure and ground state.", "In our tests on five chlorides and bromides, the gap in r²SCAN with a U was up to 1.5 eV too narrow. We have tested no fluoride, whose gap may be several eV too narrow.", "r²SCAN+U can choose the wrong magnetic order, or give one to a crystal that really has none.", "A U can give moments to a compound with one d electron that really has none, as it does the metal SrVO₃, and VO₂, whose ions really pair."], "caution": "Some of these results are doubtful; see the notes after them.", "structure": {"cell": {"a": 5.823, "b": 6.282, "c": 8.311}, "sites": [["Rb", "2a", 0, 0, 0], ["Na", "4f", 0, 0.5, 0.2106], ["Ti", "2b", 0, 0, 0.5], ["F", "4g", 0.1944, 0.3645, 0], ["F", "8h", 0.1289, 0.1979, 0.3362]], "relaxed_in": "r²SCAN+U (U = 1.4 eV on Ti)", "starting_structure": "a calculated one from the Alexandria database"}, "values": {"sites": {"Rb": {"Vzz_1e21_V_per_m2": -11.0, "asymmetry": 0.3, "isotope": "87Rb", "quadrupole_coupling_size_MHz": 35.5, "highest_NQR_line_MHz": 18.0}, "Na": {"Vzz_1e21_V_per_m2": -1.04, "asymmetry": 0.89, "Vzz_axis": "at 54° to its shortest bond (to F)", "isotope": "23Na", "quadrupole_coupling_size_MHz": 2.61, "highest_NQR_line_MHz": 1.47}, "Ti": {"Vzz_1e21_V_per_m2": 9.65, "asymmetry": 0.19, "isotope": "49Ti", "quadrupole_coupling_size_MHz": 57.7, "highest_NQR_line_MHz": 12.3}, "F1": {"Vzz_1e21_V_per_m2": 3.96, "asymmetry": 0.47}, "F2": {"Vzz_1e21_V_per_m2": 3.45, "asymmetry": 0.33}}}, "ground_state": {"method": "r²SCAN+U", "program": "dft", "energy_above_hull_meV_per_atom": 56, "magnetic_order": "ferromagnetic", "kind_of_order_is_decided_in_this_method": false}, "notes_on_the_results": {"notes": ["Where the asymmetry is near 1, Vzz's sign and axis say little.", "The remaining notes are on the crystal's structure and ground state.", "The crystal's relaxation began in space group P2_1/c with 20 atoms in the primitive cell, and ended within 0.03 Å of the higher symmetry of space group Pnnm.", "The magnetic order is undecided, since the lowest states are too close to rank with confidence.", "The electrons with a U may settle in several states, and this is the lowest that a search found in this cell."]}, "run_times": {"this_property": ["r²SCAN+U single point with electric field gradients (20 atoms, 140 k-points, spin-polarised): 45 s on 16 vCPUs (Intel Xeon)."]}}